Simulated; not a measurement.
{"formula": "Ca3BiN", "space_group": "Pm-3m", "property": "self-trapping of a carrier as a small polaron", "of": {"carrier": "electron"}, "method": {"name": "r²SCAN supercell at one k-point, searched from several distortions in PBEsol, with the carrier's self-interaction avoided by taking its energy from an orbital of the distorted, neutral cell and its forces from a run with a twentieth of it", "program": "VASP 6.6.1, with our DFT code for the permittivities", "known_error": "In 34 cases in oxides and halides, of which only three were free holes, it agreed with measurement on whether a carrier traps itself."}, "notes": ["A starting distortion around a single atom was calculated for Ca, and for no other element.", "The values leave out spin–orbit coupling.", "The remaining notes are on the crystal's structure and ground state.", "The ground state's two gaps alone don't show whether spin–orbit coupling has inverted the bands.", "Without spin–orbit coupling, the gap in r²SCAN of a compound of Pb, Bi or Po can be far wider than the real one, as it is in PbTe and Bi₂Te₃.", "With spin–orbit coupling a gap in r²SCAN is usually too narrow, unless the bands are inverted, so it needn't be nearer the real one than the gap without."], "structure": {"cell": {"a": 4.885}, "sites": [["Ca", "3c", 0, 0.5, 0.5], ["Bi", "1a", 0, 0, 0], ["N", "1b", 0.5, 0.5, 0.5]], "relaxed_in": "r²SCAN", "starting_structure": "a measured one from the Crystallography Open Database"}, "values": {"trapping_energy_eV": 0.0}, "ground_state": {"method": "r²SCAN", "program": "our DFT code", "energy_above_hull_meV_per_atom": 0, "magnetic_order": "none"}, "notes_on_the_results": {"notes": ["The supercell has 50 atoms, and its images lie 10.9 Å apart. In that cell, at one mean-value k-point, away from Γ, VASP relaxed two starting distortions with PBEsol, in which none bound the electron, and then the likeliest of them with r²SCAN. In r²SCAN, at that k-point, the undistorted cell's lowest empty orbital is 77% on Ca and 23% on Bi, counting only what lies within spheres about the atoms, which would miss much of it if it is s-like.", "No self-trapped electron was found. From the likeliest starting structure it spread too far to count as localised in both functionals, even when the forces that it exerts on the atoms were artificially increased. So the trapping energy is given as 0. A large polaron, wider than the cell, isn't ruled out."]}, "run_times": {"this_property": ["Our DFT code, r²SCAN DFPT Γ-point phonons, permittivity and Born charges with their ground state (5 atoms, 500 k-points, 2,916-point k-mesh for the density and further k-points of its own for the field's response): 59 s on 4 vCPUs (AMD EPYC 9R45)."]}}